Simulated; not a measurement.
{"formula": "ZrTe", "space_group": "P6_3/mmc", "property": "orbital make-up of the electronic states", "method": {"name": "r²SCAN, with Löwdin's projections of the states", "program": "our DFT code", "known_error": "In our tests on 61 crystals, our DFT code and VASP agreed within 0.05 eV on a centre and 1 point on a share nine times in ten, but another choice of orbitals often changes a share by 10 to 60% of itself, and typically moves a centre by 0.1 eV, or by 0.3 for an early metal's d and 0.7 for a metal's p."}, "notes": ["Our DFT code projects the states on free atoms' orbitals, made orthogonal by Löwdin's method, and our own script averages over energy, so counts and shares are approximate.", "A shell's centre is the mean energy of the middle 80% of its filled states, over all its element's atoms, and its marks are the means around their 10% and 90% points. Its count includes its share of the bonds, so a formally empty shell has one too.", "Energies are from the Fermi level, and states are counted down to −17 eV. A shell may have gaps between its marks, so its centre is a mean and needn't be a level. Weight in a distant band can pull a mark far out, and the centre too.", "Densities of states are of both spins, and are converged to about 5%, except beside narrow peaks and in dips. Those at the Fermi level are averaged over about 0.1 eV, so beside a steep edge they take in its tail.", "The rest of the states lies in shells that aren't named, such as most elements' outer s, or in no orbital, as between the atoms. Most metals' empty p shells aren't projected on, so their neighbours' counts and shares take in part of that weight.", "These states are calculated without spin–orbit coupling, which would split Te 5p.", "The remaining notes are on the crystal's structure and ground state.", "A real form can lie above another if it is made at high pressure or temperature. DFT can also misrank two forms, as r²SCAN puts rutile above anatase, and hcp Co above bcc."], "structure": {"cell": {"a": 3.759, "c": 7.882}, "sites": [["Zr", "2a", 0, 0, 0], ["Te", "2c", "1/3", "2/3", 0.25]], "relaxed_in": "r²SCAN", "starting_structure": "a calculated one from the Alexandria database"}, "values": {"filled_shells": {"Zr 4d": {"electrons_per_atom": 3.3, "centre_eV": -2.52, "lower_mark_eV": -7.2, "upper_mark_eV": -0.5}, "Te 5s": {"electrons_per_atom": 1.6, "centre_eV": -12.71, "lower_mark_eV": -13.4, "upper_mark_eV": -11.4}, "Te 5p": {"electrons_per_atom": 4.3, "centre_eV": -4.52, "lower_mark_eV": -6.1, "upper_mark_eV": -2.6}}, "states_at_the_fermi_level_per_eV_per_atom": 0.38, "mean_states_per_eV_per_atom_in_ranges_from_the_fermi_level": {"−1.5 to 0 eV": 0.61, "−0.3 to 0 eV": 0.31, "0 to 0.3 eV": 0.44, "0 to 1.5 eV": 0.77}, "shares_at_the_fermi_level_percent": {"Zr 4d": 90, "Te 5p": 5, "the rest": 5}, "states_at_the_fermi_level_per_eV_per_atom_of_its_element": {"Zr 4d": 0.68, "Te 5s": 0.004, "Te 5p": 0.035}}, "ground_state": {"method": "r²SCAN", "program": "our DFT code", "energy_above_hull_meV_per_atom": 82, "magnetic_order": "none"}, "notes_on_the_results": {"notes": ["Within 1.5 eV of the Fermi level the density of states, per eV and atom and averaged over about 0.1 eV, is highest (1.03) at the upper end of that range. Within 1.5 eV of the Fermi level it is lowest (0.28) at −0.20 eV.", "The remaining notes are on the crystal's structure and ground state.", "The crystal lies 82 meV per atom above another structure of this formula, a measured one (COD 1541211) in space group P-6m2."]}, "run_times": {"this_property": ["Our DFT code, r²SCAN single point with density of states (4 atoms, 605 k-points, 3,600-point k-mesh for the density of states): 11 s on 4 vCPUs (AMD EPYC)."]}}